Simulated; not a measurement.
{"formula": "La8Al2Sn", "space_group": "Immm", "property": "electric field gradients and quadrupole couplings", "method": {"name": "r²SCAN", "program": "dft", "known_error": "In our tests on 74 crystals, 83 quadrupole couplings of various elements lay typically 10% from the measured ones, and within 25% four times in five, though small ones can be far off."}, "notes": ["The gradients are for atoms at rest. Vzz is the tensor's principal value of largest size. A coupling is the size of eQVzz/h, for the isotope's tabulated quadrupole moment Q (Stone, IAEA, INDC(NDS)-0833, 2021). A site's number counts its element's sites in the structure's order.", "Spin–orbit coupling is left out, which can move the gradients at and beside Sn. In our tests it moved some heavy elements' by next to nothing, and Bi's in Bi₂Se₃ by over half.", "At La1, La2, La3 and Sn, a coarser mesh of k-points may change the gradient by up to a quarter, or by 0.04 × 10²¹ V/m² where it is small."], "caution": "Some of these results are doubtful; see the notes after them.", "values": {"sites": {"La1": {"Vzz_1e21_V_per_m2": -6.73, "asymmetry": 0.78, "isotope": "139La", "quadrupole_coupling_size_MHz": 33.5, "highest_NQR_line_MHz": 6.72}, "La2": {"Vzz_1e21_V_per_m2": 17.2, "asymmetry": 0.49, "isotope": "139La", "quadrupole_coupling_size_MHz": 85.7, "highest_NQR_line_MHz": 17.9}, "La3": {"Vzz_1e21_V_per_m2": 4.83, "asymmetry": 0.87, "isotope": "139La", "quadrupole_coupling_size_MHz": 24.1, "highest_NQR_line_MHz": 4.74}, "Al": {"Vzz_1e21_V_per_m2": 1.33, "asymmetry": 0.37, "Vzz_axis": "along b", "isotope": "27Al", "quadrupole_coupling_size_MHz": 4.7, "highest_NQR_line_MHz": 1.37}, "Sn": {"Vzz_1e21_V_per_m2": -8.14, "asymmetry": 0.19}}}, "structure": {"cell": {"a": 5.096, "b": 8.779, "c": 15.702}, "sites": [["La", "4g", 0, 0.3287, 0], ["La", "4i", 0, 0, 0.1474], ["La", "8l", 0, 0.2254, 0.3445], ["Al", "4j", 0.5, 0, 0.306], ["Sn", "2b", 0, 0.5, 0.5]], "relaxed_in": "r²SCAN", "starting_structure": "a calculated one from the Alexandria database"}, "ground_state": {"method": "r²SCAN", "program": "dft", "energy_above_hull_meV_per_atom": 86, "magnetic_order": "none"}, "notes_on_the_results": {"notes": ["By Löwdin's projections, Al's p orbital along the axis of Vzz holds 0.71 electrons, and the two across it 0.79 each on average. These counts move charge from anions to cations, so they compare only between sites with like neighbours, and to about 0.03 electron. In our tests an imbalance of under 0.2 electron followed the gradient poorly.", "Where the asymmetry is near 1, Vzz's sign and axis say little."]}, "run_times": {"this_property": ["r²SCAN single point with electric field gradients (11 atoms, 540 k-points): 18 s on 16 vCPUs (AMD EPYC).", "r²SCAN single point with electric field gradients (11 atoms, 240 k-points): 44 s on 4 vCPUs (Intel Xeon).", "r²SCAN single point (11 atoms, 240 k-points): 41 s on 4 vCPUs (AMD EPYC).", "Together these used 10 vCPU-minutes."]}}